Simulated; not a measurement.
{"formula": "Li3MnTi2S6", "space_group": "C2/m", "property": "relaxed structure and formation energy", "method": {"name": "r²SCAN", "program": "dft", "known_error": "On compounds other than oxides and halides in our tests, it missed measured formation enthalpies by 0.06 eV per atom and volumes by 1.6% on average. Its competing phases and elements may have used any of our builds. Put on one zero, their energies agreed within 0.13 meV per atom in nine of ten, but about one magnetic run in fifty ended in another state."}, "notes": ["A learned potential took the relaxation's first steps, and DFT finished it. No distortion of lower symmetry was looked for, except any that an order of spins or orbitals brings, so the crystal may be unstable against one.", "The hull is built from a list of measured and predicted phases of these elements, in the same method. Most of those were relaxed by a learned potential and then loosely by DFT, which in a few left the potential's cell as it was.", "In our tests the cohesive energies of 22 transition metals missed by 0.4 eV per atom on average, and a compound carries its elements' errors in proportion.", "A label such as Li1 counts that element's sites, in the structure's order.", "The formation energy is relative to bcc Li, antiferromagnetic δ-Mn (lower in r²SCAN than its usual form), ω-Ti (lower in r²SCAN than its usual form) and orthorhombic S₈.", "Our list of phases has no other structure of this formula, so none was compared.", "Its gap is called direct or indirect in the zone of the magnetic cell, which is twice as large as the crystal's primitive cell and folds its bands.", "r²SCAN can choose the wrong magnetic order, or give one to a crystal that really has none."], "caution": "Some of these results are doubtful; see the notes after them.", "values": {"formation_energy_eV_per_atom": -1.498, "energy_above_hull_meV_per_atom": 9, "cohesive_energy_eV_per_atom": 4.42, "band_gap_eV": 0.22, "gap_is_direct": false, "least_direct_gap_eV": 0.29, "density_g_per_cm3": 3.03, "volume_Å3_per_atom": 16.6, "magnetic_order": "antiferromagnetic", "kind_of_order_is_decided_in_this_method": true, "net_moment_μB_per_formula_unit": 0.0, "dimensions_of_bonding": 3, "is_polar": false, "nearest_neighbours_Å": {"Ti–S": 2.43, "Li–S": 2.52, "Mn–S": 2.54}, "neighbours": {"Li1": "6 S (2 at 2.52 and 4 at 2.65 Å) [LiS₆ octahedron, angles 85 to 95°]", "Li2": "6 S (2 at 2.54, 2 at 2.63 and 2 at 2.66 Å) [LiS₆ octahedron, angles 85 to 98°]", "Mn": "6 S (4 at 2.54 and 2 at 2.58 Å) [MnS₆ octahedron]", "Ti": "6 S (2 at 2.43, 2 at 2.45 and 2 at 2.54 Å) [TiS₆ octahedron, angles 85 to 94°]", "S1": "2 Ti at 2.43 Å, 3 Li (1 at 2.52 and 2 at 2.63 Å) and 1 Mn at 2.58 Å", "S2": "2 Ti at 2.45 and 2.54 Å, 1 Mn at 2.54 Å and 3 Li (1 at 2.54, 1 at 2.65 and 1 at 2.66 Å)"}, "shortest_distances_of_other_pairs_Å": {"Ti–Ti": 3.32, "Li–Li": 3.5, "Mn–Ti": 3.51, "Li–Ti": 3.59, "Li–Mn": 3.67}, "lowest_mixture_of_other_formulas": [{"formula": "Li2TiS3", "space_group": "C2/m", "share_of_atoms": 0.5, "formation_energy_eV_per_atom": -1.552, "structure_is_from": "Alexandria"}, {"formula": "LiTiS2", "space_group": "P-3m1", "share_of_atoms": 0.333, "formation_energy_eV_per_atom": -1.633, "structure_is_from": "the Materials Project"}, {"formula": "MnS", "space_group": "F-43m", "share_of_atoms": 0.167, "formation_energy_eV_per_atom": -1.12, "structure_is_from": "the Materials Project"}], "energy_above_that_mixture_meV_per_atom": 9}, "structure": {"cell": {"a": 6.19, "b": 10.656, "c": 6.373, "beta": 108.6}, "sites": [["Li", "2a", 0, 0, 0], ["Li", "4g", 0, 0.3287, 0], ["Mn", "2d", 0, 0.5, 0.5], ["Ti", "4h", 0, 0.156, 0.5], ["S", "4i", 0.2384, 0, 0.7441], ["S", "8j", 0.2502, 0.3283, 0.7291]], "relaxed_in": "r²SCAN", "before_relaxation": {"source": "a calculated one from the Alexandria database", "space_group": "C2/m", "cell": {"a": 6.125, "b": 10.611, "c": 6.396, "beta": 108.68}, "sites": [["Li", "2a", 0, 0, 0], ["Li", "4g", 0, 0.3352, 0], ["Mn", "2d", 0, 0.5, 0.5], ["Ti", "4h", 0, 0.1671, 0.5], ["S", "4i", 0.2367, 0, 0.7355], ["S", "8j", 0.2492, 0.3292, 0.7347]]}}, "notes_on_the_results": {"notes": ["Through its 6 S, each Li shares edges with 6 Li, 2 Mn and 4 Ti, and corners with 2 Mn and 4 Ti. Through its 6 S, Mn shares edges with 6 Li and 6 Ti, and corners with 6 Li. Through its 6 S, Ti shares edges with 6 Li, 3 Mn and 3 Ti, and corners with 6 Li.", "The MnS in the mixture lies 45 meV per atom below its usual form, which is in space group Fm-3m (COD 9008675).", "Calculated moments can open a gap as narrow as this crystal's in one that is really a metal, as r²SCAN's do in TaSe₂, though a real gap may also be wider."]}, "run_times": {"relaxation_and_ground_state": ["The learned potential PET-OMat, first guess at the structure, which DFT may not use (12 atoms): 7 s on 4 vCPUs (Intel Xeon).", "r²SCAN single point (12 atoms, 60 k-points, spin-polarised): 16 s on 4 vCPUs (Intel Xeon).", "r²SCAN single point, 15 runs (spin-polarised): from 7 s (12 atoms, 192 k-points) to 28 s (24 atoms, 144 k-points, light settings) on 16 vCPUs, summing to 3.9 min.", "r²SCAN relaxation (12 atoms, 200 k-points, spin-polarised, 13 steps): 32 s on 16 vCPUs (Intel Xeon).", "r²SCAN single point with band energies, 3 runs (24 atoms, 256 k-points, spin-polarised): from 16 s (bands at 15 k-points) to 47 s (bands at 39 k-points) on 16 vCPUs, summing to 96 s.", "Together these used 98 vCPU-minutes."]}}